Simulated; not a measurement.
{"formula": "Si2.25Fe0.75N4", "space_group": "P6_3/m", "property": "random alloy", "of": {"alloy": "(Si1-xFex)3N4", "x": 0.25}, "method": {"name": "r²SCAN on a special quasirandom cell of 56 atoms, at 0 K and without the entropy of mixing", "program": "The DFT code, and icet 4.0 for the arrangement", "known_error": "We have no test on such alloys, and in our tests on eight alloys of two metals, the mixing energy missed the measured or fitted one by 17 meV per atom on average, and by 48 in Cu–Au."}, "notes": ["In our tests on metals, r²SCAN made strong magnets' moments 14% too large on average, and gave moments to many that have no magnetic order, which can also shift a mixing energy.", "Without a U, r²SCAN's gap in a compound with moments on an open d shell can be several times too narrow, or missing.", "The distances are means over each shared site's 4 nearest atoms."], "values": {"mixing_energy_meV_per_atom": 89.1, "interaction_parameter_eV_per_shared_site": 1.109, "formation_energy_eV_per_atom": -0.802, "net_spin_moment_μB_per_atom": null, "mean_sizes_of_spin_moments_in_atomic_spheres_μB": {"Fe": 2.76}, "density_g_per_cm3": 3.49, "volume_Å3_per_atom": 10.94, "volume_above_vegards_law_percent": 2.5, "mean_nearest_neighbour_distances_Å": {"Si–N": 1.74, "Fe–N": 1.85}}, "structure": {"cell": {"a": 7.72, "c": 2.968}, "sites": [[{"Si": 0.75, "Fe": 0.25}, "6h", 0.1738, 0.4047, 0.25], ["N", "2c", "1/3", "2/3", 0.25], ["N", "6h", 0.3302, 0.2998, 0.25]], "relaxed_in": "r²SCAN", "starting_structure": "one between the relaxed Si3N4 and Fe3N4, both begun in the structure of Si3N4, which is a measured one from the Crystallography Open Database"}, "ground_state": {"method": "r²SCAN", "program": "dft", "energy_above_hull_meV_per_atom": 193}, "notes_on_the_results": {"notes": ["The cell has no gap in r²SCAN, so HSE06 wasn't run.", "Among measured and predicted phases the hull is of Si3N4 (P6_3/m), FeN (F-43m) and solid N2 (Pa-3), and lies 104 meV per atom below the end members in this structure, from which the mixing energy is taken.", "The mixing energy takes the end members on the cell's own k-points, and would be 89.1 meV per atom with them on their usual meshes. In our tests on small cells of metals, the k-points left errors of up to 4 meV per atom in the mixing energy.", "The cell's spins were started in the antiferromagnetic order that was found for Fe3N4. No other start was tried, so a lower state may exist, and a real alloy's spins may be disordered. The mixing energy is taken from each end member's own lowest state, which for Si3N4 has no moments.", "The structure is the supercell's average, in Si3N4's symmetry, and the atoms lie up to 0.19 Å from its sites. A learned potential took the relaxation's first steps, and DFT finished it.", "The formation energy is relative to ferromagnetic bcc Fe, diamond Si and N₂ molecules.", "The cell's net moment of 0.01 μB per atom doesn't count as a value, since it may depend on this one arrangement, and on how its spins were started."]}, "run_times": {"this_property": ["r²SCAN single point, 2 runs (14 atoms): 7 s (72 k-points, spin-polarised) and 8 s (325 k-points) on 4 vCPUs (Intel Xeon).", "r²SCAN relaxation (14 atoms, 72 k-points, 4 steps): 6 s on 4 vCPUs (Intel Xeon).", "r²SCAN single point with band energies, 2 runs (14 atoms, 72 k-points): 5 s (bands at 9 k-points) and 15 s (bands at 65 k-points) on 4 vCPUs (Intel Xeon).", "The learned potential PET-OMat, first guess at the structure, which DFT may not use (14 atoms): 12 s on 4 vCPUs (AMD EPYC).", "r²SCAN single point, 9 runs (14 atoms): from 12 s (63 k-points, spin-polarised) to 50 s (300 k-points, spin-polarised, light settings) on 4 vCPUs (Intel Xeon), summing to 4.0 min.", "r²SCAN single point, 39 runs: from 4 s (14 atoms, 300 k-points, spin-polarised, light settings) to 7.1 min (14 atoms, 700 k-points, spin-polarised) on 16 vCPUs, summing to 32 min.", "r²SCAN relaxation, 18 runs: from 8 s (14 atoms, 325 k-points, 6 steps) to 3.7 min (28 atoms, 408 k-points, spin-polarised, 6 steps) on 16 vCPUs, summing to 15 min.", "r²SCAN single point with band energies, 4 runs (14 atoms, 816 k-points, spin-polarised): from 33 s (bands at 21 k-points) to 1.7 min (bands at 24 k-points) on 16 vCPUs (Intel Xeon), summing to 4.7 min.", "The learned potential PET-OMat, relaxations of the shaken end members, with the choice of their supercell (56 atoms): 28 s on 4 vCPUs (AMD EPYC).", "icet and the learned potential PET-OMat, search for a special quasirandom structure, and its relaxation to start DFT from (56 atoms): 34 s on 4 vCPUs (AMD EPYC).", "r²SCAN relaxation, unconverged (56 atoms, 80 k-points, spin-polarised, 6 steps): 6.4 min on 16 vCPUs (Intel Xeon).", "Together these used 16 vCPU-hours.", "Its runs, timed or not, include those on its pure end members."]}}